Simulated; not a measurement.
{"formula": "La6Ti2O5S8", "space_group": "P2_1/m", "property": "electronic permittivity and Born charges", "method": {"name": "HSE06 perturbation theory, with the ions held, on the structure from r²SCAN", "program": "dft", "known_error": "In our tests of HSE06 on 19 crystals without moments, the electronic permittivity was typically 2% from the measured one, and at worst 35% too low."}, "notes": ["The indices and the reflectance, at normal incidence, hold well below the gap and above the vibrations, and the polarisability is by Clausius and Mossotti's relation. A single permittivity is a mean over directions, and the single index and the reflectance follow from the mean electronic permittivity. The principal indices are listed lowest first, and the birefringence is their spread.", "Tensors have x along a and y in the plane of a and b, and a Born tensor is that of the atom at its site's listed position, with a row for each direction of the field. An element's sites are numbered in the structure's order.", "The remaining notes are on the crystal's structure and ground state.", "The gap in r²SCAN is typically 20 to 30% too narrow, by our tests."], "caution": "Some of these results are doubtful; see the notes after them.", "structure": {"cell": {"a": 12.765, "b": 4.011, "c": 16.493, "beta": 97.1}, "sites": [["La", "2e", 0, 0.25, 0.1198], ["La", "2e", 0.0679, 0.25, 0.3828], ["La", "2e", 0.3958, 0.25, 0.3735], ["La", "2e", 0.6146, 0.25, 0.1026], ["La", "2e", 0.6804, 0.25, 0.8516], ["La", "2e", 0.7297, 0.25, 0.3975], ["Ti", "2e", 0.156, 0.25, 0.732], ["Ti", "2e", 0.442, 0.25, 0.7268], ["O", "2e", 0.2886, 0.25, 0.6927], ["O", "2e", 0.4541, 0.25, 0.8387], ["O", "2e", 0.5666, 0.25, 0.2817], ["O", "2e", 0.5836, 0.25, 0.7136], ["O", "2e", 0.8475, 0.25, 0.283], ["S", "2e", 0.0878, 0.25, 0.5681], ["S", "2e", 0.1969, 0.25, 0.8725], ["S", "2e", 0.2252, 0.25, 0.2312], ["S", "2e", 0.392, 0.25, 0.0348], ["S", "2e", 0.4308, 0.25, 0.5618], ["S", "2e", 0.7642, 0.25, 0.5761], ["S", "2e", 0.8872, 0.25, 0.9541], ["S", "2e", 0.9723, 0.25, 0.7452]], "relaxed_in": "r²SCAN", "starting_structure": "a calculated one from the Materials Project"}, "values": {"electronic_permittivity": 6.15, "refractive_index": 2.48, "principal_refractive_indices": [2.46, 2.472, 2.507], "birefringence": 0.047, "reflectance_below_the_gap": 0.181, "electronic_polarisability_Å3_per_formula_unit": 63.2, "electronic_permittivity_tensor": [[6.06, 0, -0.04], [0, 6.11, 0], [-0.04, 0, 6.28]], "born_charges_e": [{"site": "La1", "mean": 3.96, "tensor": [[3.18, 0, -0.37], [0, 4.32, 0], [-0.4, 0, 4.39]]}, {"site": "La2", "mean": 4.14, "tensor": [[3.79, 0, 0.19], [0, 4.4, 0], [0.14, 0, 4.22]]}, {"site": "La3", "mean": 4.3, "tensor": [[4.53, 0, -0.04], [0, 4.2, 0], [0.21, 0, 4.16]]}, {"site": "La4", "mean": 4.36, "tensor": [[4.37, 0, 0.04], [0, 4.6, 0], [0.27, 0, 4.12]]}, {"site": "La5", "mean": 4.13, "tensor": [[4.22, 0, 0.13], [0, 4.09, 0], [-0.17, 0, 4.09]]}, {"site": "La6", "mean": 3.95, "tensor": [[4.04, 0, -0.23], [0, 4.04, 0], [-0.24, 0, 3.76]]}, {"site": "Ti1", "mean": 5.71, "tensor": [[5.25, 0, -0.74], [0, 6.64, 0], [-0.64, 0, 5.24]]}, {"site": "Ti2", "mean": 5.83, "tensor": [[6.07, 0, 0.02], [0, 6.06, 0], [-0.19, 0, 5.37]]}, {"site": "O1", "mean": -3.32, "tensor": [[-5.44, 0, 0.58], [0, -2.32, 0], [0.68, 0, -2.2]]}, {"site": "O2", "mean": -2.98, "tensor": [[-2.05, 0, 0.51], [0, -2.66, 0], [0.42, 0, -4.22]]}, {"site": "O3", "mean": -3.05, "tensor": [[-1.95, 0, -0.05], [0, -5.14, 0], [0.06, 0, -2.06]]}, {"site": "O4", "mean": -2.95, "tensor": [[-4.06, 0, -0.24], [0, -2.31, 0], [-0.16, 0, -2.47]]}, {"site": "O5", "mean": -3.3, "tensor": [[-1.77, 0, 0.3], [0, -6.19, 0], [0.27, 0, -1.95]]}, {"site": "S1", "mean": -2.69, "tensor": [[-2.46, 0, 0.08], [0, -2.49, 0], [0.09, 0, -3.13]]}, {"site": "S2", "mean": -2.33, "tensor": [[-2.33, 0, -0.37], [0, -1.92, 0], [-0.36, 0, -2.72]]}, {"site": "S3", "mean": -2.7, "tensor": [[-2.86, 0, 0.01], [0, -2.4, 0], [0.17, 0, -2.85]]}, {"site": "S4", "mean": -2.75, "tensor": [[-2.42, 0, 0.37], [0, -2.74, 0], [0.17, 0, -3.09]]}, {"site": "S5", "mean": -2.62, "tensor": [[-2.67, 0, -0.03], [0, -2.46, 0], [-0.04, 0, -2.74]]}, {"site": "S6", "mean": -2.66, "tensor": [[-2.95, 0, -0.06], [0, -2.85, 0], [-0.14, 0, -2.18]]}, {"site": "S7", "mean": -2.6, "tensor": [[-2.37, 0, -0.16], [0, -2.42, 0], [-0.14, 0, -3.01]]}, {"site": "S8", "mean": -2.43, "tensor": [[-2.11, 0, 0.07], [0, -2.45, 0], [0.02, 0, -2.73]]}]}, "ground_state": {"method": "r²SCAN", "program": "dft", "energy_above_hull_meV_per_atom": 3, "magnetic_order": "none"}, "notes_on_the_results": {"notes": ["Those differ slightly, which adds to the error of any difference between the runs, and can by itself fail a check.", "The field's k-mesh was a little too coarse. So HSE06's response is corrected by two thirds of the change that r²SCAN shows from that mesh to a converged one, since HSE06's electronic permittivity changed by about that share in our tests. Uncorrected, the mean electronic permittivity is 6.02.", "The structure's stability wasn't tested in HSE06. In r²SCAN a vibration at Γ is imaginary, at 292i cm⁻¹."]}, "run_times": {"this_property": ["HSE06 single point (42 atoms, 6 k-points): 36 s on 16 vCPUs (AMD EPYC).", "HSE06 DFPT permittivity and Born charges with their ground state (42 atoms, 6 k-points): 37 min on 32 vCPUs (AMD EPYC).", "r²SCAN DFPT permittivity and Born charges with their ground state (42 atoms, 6 k-points): 5.3 min on 16 vCPUs (AMD EPYC).", "r²SCAN DFPT permittivity and Born charges with their ground state (42 atoms, 24 k-points, further k-points of its own for the field's response): 82 s on 16 vCPUs (AMD EPYC).", "Together these used 21 vCPU-hours."]}}